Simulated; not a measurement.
{"step": "Mo((CH3)3CN)2(N(CH3)2)2* → Mo((CH3)3CN)(N(CH3)2)2* + (CH3)3CN*", "covered_by": "H*, 8 in the cell, or 4.8 a nm²", "face": "tetragonal MoSi₂(112)", "about": "Part of a network of reactions for the thermal atomic layer deposition of MoSi2 on itself. The slab was cut from the crystal at rev-vdW-DF2's lattice (a = 3.215, c = 7.867 Å), and is 8.3 Å thick, with its lowest 57% of atoms held and Si outermost. In rev-vdW-DF2 it had the lowest surface energy of 19 endings of 9 low-index faces that aren't polar, each in its smallest cell, at chemical potentials midway between those of the film's equilibria with its two neighbouring solids. In rev-vdW-DF2's tests of this slab with Cl, CO and an adatom, a finer k-mesh than the energies' moved an energy of adsorption by up to 0.02 eV (1.8%), a wider cell (where the site was the same) by 0.03 eV (2.3%), and more held layers by 0.09 eV (7.4%), where the percentages are of those energies' mean size. Its outer atoms shift off their symmetric places, in patterns that lie within 0.02 eV a cell of one another. The film is taken to be this form of the crystal, though it may grow in another, or be amorphous.", "method": "Plane-wave PAW DFT in our DFT code. rev-vdW-DF2 made the structures and vibrations, from starts that learned potentials proposed, and r²SCAN+rVV10, optB88-vdW and RPBE are single points on those structures. optB88-vdW is close kin to rev-vdW-DF2, so their agreement shows little. RPBE has no dispersion, so it binds large fragments too weakly, to the slab and to each other. A star marks what is adsorbed. Energies are electronic, with no zero-point energy unless they say so. PET-MAD ran with D3 dispersion. The slab is Mo32Si80, with its lowest 64 atoms held, in a cell of 1.65 nm² by 27.5 Å, with a dipole correction. Its k-mesh is 2×2 shifted for structures and 2×2 shifted for energies, which are extrapolated from a Gaussian smearing of 0.2 eV. Each energy had a search for lower electronic states. rev-vdW-DF2's also tested for a magnet, and the other methods have spin only where it found one. In a bond or a structure the slab's atoms are marked (s) and the layer's (l), and z is from the slab's highest atom under the layer alone. Atoms count as bonded within 1.22 times the sum of their covalent radii plus 0.1 Å, and hollows of different stacking aren't told apart. Wavenumbers are with the slab held still, so by the reduced mass the stretch of a bond to one of its atoms is too low, by up to about half where that atom is much the lighter. The layer is held still too, so the stretch of a heavy atom's bond to one of its light atoms can be several times too low. The layer's copies are spectators, and whatever the equation names is added to them. Every structure has that same count, which stay whole on the slab but are arranged anew, and its energy is taken against the layer alone, as its own search arranged it, which needn't be the lowest way. What is added can squeeze the spectators into the rest of a small cell, which can cost more than on a wide face at this coverage. Only a metal atom that is added, bare or in a complex, may bond to spectators, and not if one of its ligands is their like. Any other bond to one counts as another species, and so as another step. Whether such a layer would form, or last at a process's temperature, isn't tested here. Each reactant and product is at its lowest found, in a cell of its own with the whole layer. But Mo((CH3)3CN)2(N(CH3)2)2* was sought by landing the free molecule, so a lower form may lie behind a barrier. A path may pass through such a form, and the values still count from the given one.", "the_layer_alone_in_rev-vdW-DF2": {"copies_by_their_bonds": {"H to 1 Si": 7, "H to 1 Mo and 1 Si": 1}}, "search": "The learned potential PET-MAD began 18 scans and 40 guesses with the bonds half made, tried tops in 64 further arrangements of the spectators, and refined the lowest. Another search began from a low pose of Mo((CH3)3CN)2(N(CH3)2)2* that DFT had relaxed. DFT tried only the lowest few paths, and a lower one may exist. Moves between sites, of the spectators too, are taken to be faster than the step.", "known_errors": ["Against 15 barriers of small molecules on Ru, Rh, Ir and NiAl, derived from measurements (three are those of functionals that match molecular beams, one of them RPBE), the mean absolute error was 0.41 eV (46% of the mean size) in rev-vdW-DF2, 0.50 (55%) in r²SCAN+rVV10, 0.35 (39%) in optB88-vdW and 0.16 (18%) in RPBE. On average rev-vdW-DF2 put the 7 from the gas 0.56 eV (77%) too low, the 5 splittings on the surface 0.29 eV (31%) too low and the 3 recombinations 0.28 eV (22%) too high. In rev-vdW-DF2, 29 differences between them of over 0.2 eV (0.87 on average) were 58% off, and 86% had the right sign. So rev-vdW-DF2 missed our pass mark (0.2 eV and 25%, with differences under 50% off and 85% right in sign). RPBE met it. Trends between faces are barely tested. No measured case had a halogen, a precursor or a large ligand, or was on Mo or a silicide.", "In all 26 whole reactions that were checked against tabulated enthalpies (of metal halides, carbonyls and RuO₄), all four methods put the way from the gaseous precursor to the film too far uphill, by a mean 1.6 to 1.9 eV a molecule (47% to 57% of the mean size). Their spread doesn't show this error, and how it's shared among the steps is unknown.", "That check is of clean faces. Among spectators only two values were checked, water's binding among O on Ru and CO's barrier to burning among O on Rh (with 0.44 of a layer, against the measured 0.5), and the mean absolute error was 0.18 eV (20% of the mean size) in rev-vdW-DF2, 0.33 (37%) in r²SCAN+rVV10, 0.18 (21%) in optB88-vdW and 0.27 (30%) in RPBE. These are too few for a pass.", "A lower arrangement may exist. A fragment that is no step's reactant has seldom had such a start.", "Of 161 random states and tops on covered faces, a search twice as long from another seed found one lower by over 0.1 eV for 29 (18%), by 1.12 eV at most, and only a higher one for 25. It found one for 1 of the 2 that had none.", "In 14 random cases with no spin in the narrower cells, VASP's r²SCAN+rVV10 gave the saddles' heights over their two ends within 0.008 eV of this program's on average (1.0% of their mean size), and 0.04 eV at worst."], "outcome": "The top is a saddle that was converged on DFT's forces, with a negative curvature along its mode. DFT relaxations from its two sides gave the structures before and after it. Those could stop at 0.05 eV/Å, so either may be a shelf and no true minimum.", "top_above_the_reactants_eV": {"covered": {"rev-vdW-DF2": 1.62, "r²SCAN+rVV10": 1.73, "optB88-vdW": 1.66, "RPBE": 1.94, "range": "0.32 eV, 18% of their mean size (0.11 eV without RPBE)"}}, "top_above_the_free_molecule_eV": {"covered": {"rev-vdW-DF2": -1.23, "r²SCAN+rVV10": -1.52, "optB88-vdW": -1.33, "RPBE": 2.35, "range": "3.87 eV, 241% of their mean size (0.29 eV without RPBE)", "signs": "differ, but only by RPBE's"}}, "entrance": "PET-MAD pressed the molecule through the layer onto the slab and lifted it off in several ways, and DFT relaxed only the highest point of the lowest one or two, with the height of its centre held and springs that keep its bonds from stretching far, which can raise it. A point whose layer then moved by over 0.8 Å is passed over, so the easiest way in may be lower. It lay 3.0 Å from the slab, and at -0.54 eV against the free molecule in rev-vdW-DF2. So no clear barrier over the gas was seen, but the potential may hide one further in. The layer moved by up to 0.5 Å in that relaxation, so a point further in may lie higher.", "rates": {"about": "By transition-state theory, at kT/h over the highest in free energy of the top and the two sides, with no tunnelling, diffusion or count of equivalent paths. Where two fragments meet, a constant is per site, and is to be multiplied by both coverages. The adsorbate's atoms vibrate harmonically on a rigid slab, with imaginary modes and those under 50 cm⁻¹ raised to that, which understates the entropy of what is loosely bound. They leave out the layer's own vibrations and the entropy of its arrangements. The products apart have no energy here, so no rise to them is counted.", "°C": [200, 300, 400], "forward": {"rev-vdW-DF2_zero_point_change_to_the_top_eV": -0.02, "rev-vdW-DF2_prefactor_over_the_top_at_300_°C_per_s": "3.2e+12", "log10_rate_constant_per_s": {"rev-vdW-DF2": [-4.5, -1.5, 0.6], "r²SCAN+rVV10": [-5.7, -2.5, -0.3], "optB88-vdW": [-4.9, -1.8, 0.3], "RPBE": [-7.9, -4.3, -1.8], "range": [3.4, 2.8, 2.4], "range_without_RPBE": [1.2, 1.0, 0.9]}}, "from_the_gas": {"about": "Of an ideal gas that is trapped at every collision, and then either leaves or takes this step, on 15 sites a nm². It assumes a free way to where the path begins, which may be a ready hole in the layer, so the real chance may be orders of magnitude lower.", "collisions_per_site_and_s_at_10_Pa": [4500.0, 4100.0, 3700.0], "log10_chance_per_collision_if_the_way_in_is_free": {"rev-vdW-DF2": [-0.1, -1.3, -2.6], "r²SCAN+rVV10": [0.0, 0.0, -0.6], "optB88-vdW": [0.0, -0.6, -1.9], "RPBE": [-37.3, -32.7, -29.5], "range": [37.3, 32.7, 28.9], "range_without_RPBE": [0.1, 1.3, 2.0]}}}, "in_rev-vdW-DF2": {"apart": {"Mo((CH3)3CN)2(N(CH3)2)2*": "Mo to 1 Mo and 1 Si; N to 1 Si (×2)"}, "along_the_path": {"before": {"eV_against_the_top_on_the_structures_mesh": -1.67, "parting_Mo1–N15_Å": 1.99, "bonded": "Mo to 1 Mo and 1 Si; N to 1 Si (×2)"}, "top": {"eV_against_the_top_on_the_structures_mesh": 0.0, "parting_Mo1–N15_Å": 2.88, "bonded": "Mo to 1 Mo and 3 Si; N to 2 Si; N to 1 Si"}, "after": {"eV_against_the_top_on_the_structures_mesh": -1.35, "parting_Mo1–N15_Å": 4.18, "bonded": "Mo to 1 Mo and 3 Si; N to 1 Mo and 2 Si; N to 1 Si"}}, "at_the_top": {"bonds_to_the_slab_Å": {"Mo1–Mo(s)": [2.87], "Mo1–Si(s)": [2.9, 2.92, 3.14], "N15–Si(s)": [1.79, 2.07], "N43–Si(s)": [1.88]}, "own_bonds_Å": {"C2–C6": 1.53, "C6–C7": 1.54, "C6–C11": 1.54, "C6–N15": 1.53, "C16–C20": 1.54, "C20–C21": 1.53, "C20–C25": 1.54, "Mo1–N29": 1.75, "C20–N29": 1.46, "Mo1–N34": 1.97, "C30–N34": 1.45, "N34–C35": 1.44, "Mo1–N43": 2.21, "C39–N43": 1.49, "N43–C44": 1.48}, "bader_charge_e": -1.15, "bader_charges_e": {"Mo1": 1.6, "C2": 0.0, "C6": 0.31, "C7": 0.03, "C11": 0.0, "N15": -1.59, "C16": 0.03, "C20": 0.37, "C21": 0.02, "C25": 0.03, "N29": -0.99, "C30": 0.34, "N34": -1.04, "C35": 0.32, "C39": 0.28, "N43": -1.32, "C44": 0.29}, "work_function_eV": {"the_layer_alone": 4.91, "with_it": 3.51}, "wavenumbers_cm-1": "147i 55 56 72 79 82 91 111 118 125 131 141 155 165 175 176 182 211 222 232 238 250 264 274 281 287 294 295 299 311 313 324 329 338 358 362 367 378 394 407 438 459 474 476 491 528 543 550 563 749 793 844 884 885 900 902 905 920 938 947 994 1006 1008 1010 1012 1025 1043 1068 1089 1098 1104 1131 1136 1153 1163 1186 1187 1193 1195 1209 1222 1332 1336 1337 1341 1363 1371 1377 1378 1387 1400 1403 1409 1412 1415 1417 1421 1422 1423 1426 1429 1434 1436 1441 1443 1444 1449 1450 1454 1460 1471 2871 2878 2913 2914 2917 2920 2926 2932 2945 2950 2950 2955 2978 2991 2993 3001 3004 3011 3015 3022 3026 3029 3037 3048 3048 3050 3054 3056 3058 3070", "to_the_nearest_spectators_Å": ["H23–H(l) 2.00", "H37–H(l) 2.12", "H4–H(l) 2.14"]}}, "notes": ["The clean face's top is no saddle.", "In RPBE the reactant lies above the free molecule at this structure, so barriers and rates from that state mean little there."], "run_times": ["a search for a fragment's layers with the learned potential PET-MAD (151 atoms): 2,622 s on 16 vCPUs (AMD EPYC).", "anneals by molecular dynamics, and relaxations with a learned potential, and not DFT (120 atoms): 87 s on one shared H100.", "relaxations with a learned potential, and not DFT (120 atoms): 2 s on one shared H100.", "rev-vdW-DF2 relaxation of a slab in our DFT code, 4 runs (120 atoms): 91 to 172 s each on 16 vCPUs (AMD EPYC, Intel Xeon).", "rev-vdW-DF2 single point on a slab in our DFT code, with a search for lower electronic states, 4 runs (120 to 167 atoms): 25 to 550 s each on 16 vCPUs (AMD EPYC, Intel Xeon).", "a search for a fragment's poses with the learned potential PET-MAD (159 atoms): 3,012 s on 16 vCPUs (AMD EPYC).", "a search for a step's saddles with the learned potential PET-MAD, 3 runs (159 to 167 atoms): 2,830 to 7,063 s each on 16 vCPUs (AMD EPYC, Intel Xeon).", "a search for a fragment's poses among spectators with the learned potential PET-MAD (167 atoms): 2,871 s on 16 vCPUs (Intel Xeon).", "rev-vdW-DF2 search for a saddle and its ends in our DFT code, with the learned potential PET-MAD choosing the steps, 2 runs (167 atoms): 2,649 to 9,168 s each on 16 vCPUs (AMD EPYC, Intel Xeon).", "r²SCAN+rVV10 single point on a slab in our DFT code, with a search for lower electronic states, 2 runs (120 to 167 atoms): 76 to 368 s each on 16 vCPUs (AMD EPYC, Intel Xeon).", "optB88-vdW single point on a slab in our DFT code, with a search for lower electronic states, 2 runs (120 to 167 atoms): 56 to 165 s each on 16 vCPUs (Intel Xeon).", "RPBE single point on a slab in our DFT code, with a search for lower electronic states, 2 runs (120 to 167 atoms): 77 to 101 s each on 16 vCPUs (Intel Xeon).", "rev-vdW-DF2 force constants of an adsorbate by finite differences in our DFT code, 8 runs (167 atoms): 1,481 to 2,853 s each on 16 vCPUs (Intel Xeon)."]}